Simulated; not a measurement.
{"property": "capture of carriers at a defect's level", "host": "α-Al₂O₃", "formula": "Al2O3", "space_group": "R-3c", "defect": "Mg on a site of Al next to Mg on a site of Al", "symbol": "Mg_Al–Mg_Al", "level": "(0/-1)", "series": ["Capture at the levels of Mg_Al–Mg_Al in α-Al₂O₃", "Capture at the (0/-1) level of Mg_Al in α-Al₂O₃, alone and with a neighbouring defect"], "method": "Every value is calculated by DFT, and not measured, in our plane-wave PAW DFT code. Each is under its method's name: the screened hybrid HSE06; DD-r²SCAN, which is r²SCAN with a share of 1/ε∞ = 0.322 of unscreened exact exchange; the middle-range hybrid HISS; or plain r²SCAN, whose gap is too narrow. The cell has 190 sites, on r²SCAN's lattice, with one mean-value k-point and smooth cutoffs centred on 510 eV (HSE06 and HISS) and 540 eV (DD-r²SCAN and r²SCAN). Each charge's start came from a search of many sites, shapes and spins in r²SCAN and HSE06, on an earlier build. HSE06 relaxed those starts. To find two states that a downhill path joins, one charge's structure is then given the other charge and relaxed. Each method relaxed both states at those spins, and followed each along the line through the minima, with closed shells kept unpolarised. Lower electronic states were searched for at both minima's structures, and not at the other points. The points take a looser SCF tolerance than the default, which moved a test's energy by under 0.2 meV. Where the carrier leaves its orbital on the defect, the difference of the two curves is extended as a straight line. Levels have Kumagai and Oba's correction (Phys. Rev. B 89, 195205), and count from that method's own band edges. The ions beyond the cell are added, as a second vibration that a point charge displaces, to the relaxation energies, Huang–Rhys factors, light, barriers and cross-sections. Cross-sections follow Alkauskas, Yan and Van de Walle (Phys. Rev. B 90, 075202), on each method's anharmonic curves. All take HSE06's electron–phonon coupling with the bands within 26 meV of the edge, uncorrected for the cell's charge, and a point charge's Sommerfeld factor at HSE06's harmonic mean mass. That analysis is by our own code. There is no spin–orbit coupling, dispersion term, vibrational entropy or narrowing of the gap by vibrations.", "lab_check": {"result": "This kind missed most of the marks that were set before it was compared with measurements. Only its levels passed. The figures are HSE06's, mostly for Si, Ge and GaN, and no gate oxide or silicon nitride was checked.", "levels": "Passed in HSE06 and DD-r²SCAN, and missed in the other two. 55 of 57 were found, and missed by 0.13 eV on average (10% of the gap), and by up to 0.67. DD-r²SCAN's missed by 0.13, HISS's by 0.18 and r²SCAN's by 0.28. Differences within a host missed by 0.14 eV, which is 90% of their mean size, though those over 0.2 eV had the right sign in 93% of pairs. The only three in oxides (Ga₂O₃ and ZnO) were all about 0.4 eV too shallow (34 to 71% of their depth). HSE06's gaps of GaN and AlN are 8% too narrow, and the other hybrids' 5 to 16% too wide. Oxides' gaps may be further off.", "relaxation_energies": "Missed. 20 were too large by 0.17 eV on average (53% of the measured mean), as an offset and not a factor, and the other hybrids' were larger still. In GaN about 0.07 eV of that comes from how the measured ones are defined. Changes within a host were good to 28%, and those over 0.1 eV had the right sign in 96% of pairs. Ten phonon energies were 37% too low, largely as they leave out the ions beyond the cell.", "light": "Missed. All 16 energies were too low, by 0.45 eV on average (17%; DD-r²SCAN's missed by 12% and HISS's by 11%) and by up to 1.3 in ZnO, though changes over 0.2 eV within a host all had the right sign. Ten widths in GaN were within 11% on average, but their order was unreliable.", "cross_sections": "Missed badly. 30 of 44 got a value. The 16 that release under three times their relaxation energy were off by a median factor of 10, and by up to 10⁵. The other 14 were off by a median factor of about 6,000, and by up to 10¹⁰ or more, nearly all too low, as were all 7 at attractive centres.", "barriers": "Missed. The cross-sections' own had a value for only 11, which missed by 0.02 eV on average, or as much as their size. Of the 16 classical barriers on the curves, 8 were under 0.1 eV, and the rest were 0.12 to 2.3 eV. So a high barrier or a small cross-section here doesn't show that the real capture is slow."}, "known_error": "A random sample, of 69 levels of 25 defects, was repeated in HSE06 in a cell about twice as large, at one k-point. In gaps over 2 eV the levels moved by 0.3% of the gap on average, the relaxation energies by 1.5% of their mean and the barriers by 5% of theirs. In narrower gaps those were 1.3%, 7% and 27%, the last mostly in a few cases. Cross-sections typically moved under twofold, but at worst by over 10⁵ (in Ge). By the later, fuller set of those repeats, about one in nine distances between the minima, and one in seven Huang–Rhys factors, moved by 10% or more. Searching 26 crossings in all coordinates changed their barriers by about 20% of their mean, and lowered 5 by over 0.1 eV. In a small cell, VASP's HSE06 repeated 172 sums of the two relaxation energies to 0.3% of their mean in the wider gaps, and to 0.5% in the narrower. In one more it ended in another electronic state, and was 55% higher. A barrier that rests on an extended curve is rough. Searching 61 defects again, with three times the random moves, found a lower state at 7 of their 183 stable charges (4%).", "definitions": "Q is the mass-weighted distance along the straight line from the higher charge's minimum (x = 0) to the lower's (x = 1). A charge's relaxation energy is its energy at the other's structure above its own minimum. Its phonon energy is from the cell's curvature along Q about that minimum, and its Huang–Rhys factor counts the phonons in its relaxation. A barrier on the curves is the least classical energy at which the two states meet, with the carrier at its band's edge. Tunnelling or a crossing off the line can make a real activation energy far lower, and a repulsive centre's field adds to it. Marcus's is (released − λ)²/4λ, for the mean relaxation energy λ, where the two are within twofold. A capture is inverted if it releases more than the final charge's relaxation energy. Light's energies are vertical ones, between the level and that band's edge. They're given where they lie in the gap and both charges keep the carrier on the defect, and don't show that it glows. A width is at half height, for a Gaussian. It takes one vibration along the line for all those in the cell, and so is narrower than they would give wherever soft and stiff ones both take part. A cross-section is for direct capture by many phonons alone, into one final structure, and is the coefficient over √(3kT/m), with the density-of-states mass. It leaves out capture through excited or hydrogen-like states, other vibrations, Auger capture and light, so a real one can be far larger. The carrier is taken to be in its band, though many oxides trap holes by themselves. A host's atom between the sites, with an empty site beside it, has sometimes just swung aside by about 1 Å, with its bonds whole. A small v is a vacancy.", "notes_with_values_in_HSE06_unless_they_name_another_method": ["Some of these results are doubtful; see the notes after them."], "band_gap_eV": {"HSE06": 8.11, "DD-r²SCAN": 10.15, "HISS": 9.45, "r²SCAN": 7.15}, "level_above_valence_band_eV": {"HSE06": 0.86, "DD-r²SCAN": 1.89, "HISS": 1.34, "r²SCAN": 0.31}, "distance_between_the_minima_u½Å": {"HSE06": 1.49, "DD-r²SCAN": 1.67, "HISS": 1.67, "r²SCAN": 0.73}, "longest_move_of_an_atom_Å": {"HSE06": 0.14, "DD-r²SCAN": 0.16, "HISS": 0.15, "r²SCAN": 0.05}, "part_of_each_relaxation_energy_from_ions_beyond_the_cell_eV": 0.39, "states": [{"charge": 0, "net_spin_μB": 2, "structure_in_HSE06": "One Mg lies on a 6-fold site of Al, with 6 O at 1.90 to 2.25 Å. One Mg lies on a 6-fold site of Al, with 6 O at 1.90 to 2.25 Å. Those two atoms are 3.00 Å apart.", "relaxation_is_a_rough_one_from_an_extended_curve_in": "HSE06 and HISS", "relaxation_energy_eV": {"HSE06": 1.04, "DD-r²SCAN": 1.44, "HISS": 1.47, "r²SCAN": 0.49}, "phonon_energy_meV": {"HSE06": 54, "DD-r²SCAN": 58, "HISS": 58, "r²SCAN": 44}, "Huang_Rhys_factor": {"HSE06": 15.0, "DD-r²SCAN": 22.0, "HISS": 22.0, "r²SCAN": 5.9}}, {"charge": -1, "net_spin_μB": 1, "structure_in_HSE06": "One Mg lies on a 6-fold site of Al, with 6 O at 1.91 to 2.29 Å. One Mg lies on a 6-fold site of Al, with 6 O at 1.95 to 2.06 Å. Those two atoms are 2.88 Å apart.", "relaxation_energy_eV": {"HSE06": 1.19, "DD-r²SCAN": 1.64, "HISS": 1.64, "r²SCAN": 0.6}, "phonon_energy_meV": {"HSE06": 64, "DD-r²SCAN": 64, "HISS": 64, "r²SCAN": 53}, "Huang_Rhys_factor": {"HSE06": 16.0, "DD-r²SCAN": 23.0, "HISS": 23.0, "r²SCAN": 7.5}}], "electron_capture": {"reaction": "Mg_Al–Mg_Al(0) + e⁻ → Mg_Al–Mg_Al(-1)", "centre": "neutral", "energy_released_eV": {"HSE06": 7.26, "DD-r²SCAN": 8.26, "HISS": 8.11, "r²SCAN": 6.84}, "barrier_rests_on_an_extended_curve_in": "HSE06, DD-r²SCAN and HISS", "barrier_on_the_curves_eV": {"HSE06": "over 2.5", "DD-r²SCAN": "over 2.5", "HISS": "over 2.5", "r²SCAN": "over 2.5"}, "Marcus's_barrier_eV": {"HSE06": "over 2.5", "DD-r²SCAN": "over 2.5", "HISS": "over 2.5", "r²SCAN": "over 2.5"}, "emitted_light_eV": {"HSE06": 6.07, "DD-r²SCAN": 6.62, "HISS": 6.46, "r²SCAN": 6.25}, "its_width_at_0_K_eV": {"DD-r²SCAN": 0.8, "HISS": 0.8, "r²SCAN": 0.57}, "absorbed_light_that_frees_the_carrier_eV": {"DD-r²SCAN": 9.7}, "doubts_on_the_cross_section": "In HSE06 the capture releases over three times its relaxation energy, where one vibration gives far too little, and other routes usually take over. The coupling was taken at a minimum beyond the stretch over which the curves follow one orbital, so it may be another orbital's.", "direct_multiphonon_cross_section_at_300_K_cm²": {"HSE06": "under 1e-24", "DD-r²SCAN": "under 1e-24", "HISS": "under 1e-24", "r²SCAN": "under 1e-24"}, "in_HSE06": {"coupling_eV_per_u½Å": 0.011, "coupling_taken_at": "Mg_Al–Mg_Al(0)", "Sommerfeld_factor_at_300_K": 1.0}}, "hole_capture": {"reaction": "Mg_Al–Mg_Al(-1) + h⁺ → Mg_Al–Mg_Al(0)", "centre": "attractive", "energy_released_eV": {"HSE06": 0.86, "DD-r²SCAN": 1.89, "HISS": 1.34, "r²SCAN": 0.31}, "barrier_rests_on_an_extended_curve_in": "HSE06, DD-r²SCAN and HISS", "barrier_on_the_curves_eV": {"HSE06": 0.01, "DD-r²SCAN": 0.05, "HISS": 0.0, "r²SCAN": 0.02}, "Marcus's_barrier_eV": {"HSE06": 0.01, "DD-r²SCAN": 0.02, "HISS": 0.01, "r²SCAN": 0.03}, "emitted_light_eV": {"DD-r²SCAN": 0.45}, "absorbed_light_that_frees_the_carrier_eV": {"HSE06": 2.05, "DD-r²SCAN": 3.53, "HISS": 2.98, "r²SCAN": 0.9}, "doubts_on_the_cross_section": "The coupling was taken at a minimum beyond the stretch over which the curves follow one orbital, so it may be another orbital's. A value over 2.0e-14 cm² passes what s-wave scattering allows at 300 K, so it only shows that the capture is very fast.", "direct_multiphonon_cross_section_at_300_K_cm²": {"HSE06": 3e-14, "DD-r²SCAN": 1.7e-14, "HISS": 3.6e-14, "r²SCAN": 9.4e-15}, "its_range_among_the_hybrids_in_decades": 0.3, "in_HSE06": {"coupling_eV_per_u½Å": 0.02, "coupling_taken_at": "Mg_Al–Mg_Al(0)", "Sommerfeld_factor_at_300_K": 15.0, "coefficient_at_300_K_cm³_per_s": 2.4e-07, "cross_section_cm²": {"150 K": 6.3e-14, "450 K": 1.9e-14}, "its_activation_energy_near_300_K_eV": -0.03}}, "agreement_between_methods": {"the_level_lies": {"in the gap's lower half": "HSE06, DD-r²SCAN, HISS and r²SCAN"}, "the_lower_barrier_on_the_curves_is": {"the hole's": "HSE06, DD-r²SCAN, HISS and r²SCAN"}, "the_electron's_capture_is": {"inverted": "HSE06, DD-r²SCAN, HISS and r²SCAN"}, "the_hole's_capture_is": {"not inverted": "HSE06, HISS and r²SCAN", "inverted": "DD-r²SCAN"}, "range_of_λ_among_the_hybrids_as_percent_of_its_mean": 31}, "atoms_in_HSE06": {"orbital_that_takes_the_carrier": "By Löwdin's projections at x = 0.5 and one k-point, which can make like atoms differ, it has 56% on O6 (mostly p), 12% on O11 (mostly p) and 6% on O10 (mostly p), and 5% on the half of the atoms that is furthest from the defect.", "bonds_and_near_distances_that_change_most_Å_from_0_to_-1": ["O6–Mg2 2.251 → 2.026", "O13–Al2 1.860 → 1.965", "Al1–O6 1.961 → 1.861", "O6–Mg1 2.006 → 1.914", "O9–Mg1 2.040 → 2.127", "O11–Al3 2.035 → 1.964"], "columns": "atom | place at x = 0, in Å from the defect's middle | move to x = 1, in Å | moments at x = 0 and 1, in μB | Bader charges likewise", "nearest_atoms": ["Mg1 | -1.26 -0.76 -0.30 | 0.08 0.01 -0.08 | 0.02 0.01 | 1.74 1.74", "Mg2 | 1.26 0.76 0.30 | -0.02 -0.08 -0.06 | 0.02 0.01 | 1.74 1.74", "O1 | -1.98 -2.31 -1.12 | 0.00 0.00 -0.01 | 0.01 0.00 | -1.72 -1.72", "O2 | 1.98 2.31 1.12 | -0.02 -0.03 -0.01 | 0.01 0.01 | -1.72 -1.71", "O3 | -2.15 0.78 -1.07 | -0.01 0.01 -0.01 | 0.03 0.02 | -1.70 -1.71", "O4 | 2.15 -0.78 1.07 | 0.04 0.00 0.04 | 0.03 0.00 | -1.70 -1.72", "O5 | -0.49 0.67 1.26 | 0.01 0.00 0.01 | 0.67 0.69 | -1.11 -1.09", "O6 | 0.49 -0.67 -1.26 | 0.05 0.08 0.08 | 0.67 0.01 | -1.11 -1.71", "O7 | -0.46 -1.97 1.13 | 0.00 0.00 0.01 | 0.01 0.00 | -1.71 -1.72", "O8 | 0.46 1.97 -1.13 | -0.01 0.03 -0.01 | 0.01 0.00 | -1.71 -1.72", "O9 | -2.68 -0.65 1.16 | 0.02 0.00 -0.02 | 0.04 0.05 | -1.69 -1.69", "O10 | 2.68 0.65 -1.16 | 0.06 0.04 0.01 | 0.04 0.00 | -1.69 -1.72", "Al1 | 1.24 0.71 -2.44 | -0.03 -0.04 0.06 | 0.01 0.00 | 2.59 2.59", "O11 | -0.27 -2.05 -3.22 | -0.01 -0.03 -0.05 | 0.12 0.00 | -1.63 -1.73", "O12 | 0.27 2.05 3.22 | -0.01 0.00 0.01 | 0.12 0.11 | -1.63 -1.64", "Al2 | 1.25 -2.18 -2.00 | -0.05 0.12 0.06 | 0.01 0.00 | 2.59 2.58", "O13 | 1.94 -3.34 -3.27 | -0.02 0.01 0.02 | 0.00 0.00 | -1.73 -1.73", "Al3 | 1.22 -2.04 -4.61 | -0.02 -0.01 0.04 | 0.00 0.00 | 2.59 2.59"]}, "curves_in_HSE06": {"columns": "x | Q in u½Å | the cell's energy in eV above its own minimum, of Mg_Al–Mg_Al(0) | of Mg_Al–Mg_Al(-1). Brackets mark a point that the curve leaves out, as one charge's electrons are changing their state there or before it, and a dash one that wasn't obtained.", "points": ["-1.75 | -2.60 | 2.601 | –", "-1.29 | -1.92 | 1.403 | –", "-0.85 | -1.27 | 0.606 | (1.710)", "-0.43 | -0.64 | 0.152 | (1.190)", "0.00 | 0.00 | 0.000 | (0.796)", "0.25 | 0.37 | 0.047 | 0.529", "0.50 | 0.74 | 0.181 | 0.256", "0.75 | 1.12 | 0.375 | 0.066", "1.00 | 1.49 | (0.557) | 0.000", "1.37 | 2.04 | (0.781) | 0.150", "1.73 | 2.58 | – | 0.613", "2.09 | 3.11 | – | 1.417", "2.45 | 3.65 | – | 2.624"]}, "host_crystal": {"primitive_cell_Å": ["-4.7596 0.0000 0.0000", "2.3798 -4.1219 0.0000", "-2.3798 1.3740 4.3321"], "supercell_matrix": [[-2, -3, -1], [0, 2, -1], [3, 0, -1]], "nearest_image_Å": 12.7, "means_over_directions_in_r²SCAN": {"optical_permittivity": 3.1, "static_permittivity": 10.1, "mean_longitudinal_optical_phonon_meV": 108}, "masses_of_one_band_and_valley_in_HSE06": {"electron": {"density_of_states": 0.38, "harmonic_mean": 0.38}, "hole": {"density_of_states": 2.1, "harmonic_mean": 0.9}}}, "notes_on_the_results": {"notes_with_values_in_HSE06_unless_they_name_another_method": ["In HSE06 the carrier changes its orbital on the defect between the minima. The curves keep to one orbital, so barriers beyond that change are less sure."]}, "run_times": ["HSE06 relaxation and search for lower electronic states in our DFT code, 3 runs (190 atoms): 23 to 31 s each on one H100.", "HSE06 in our DFT code: both charges' relaxations, the points of both curves, and the searches for lower electronic states (190 atoms): 184 s on one H100.", "HSE06 relaxation of the perfect supercell, and band edges in the primitive cell, in our DFT code (190 atoms): 22 s on one H200.", "HSE06 electron–phonon couplings with the band edges in our DFT code (190 atoms): 137 s on one H100.", "DD-r²SCAN in our DFT code: both charges' relaxations, the points of both curves, and the searches for lower electronic states (190 atoms): 272 s on one H100.", "DD-r²SCAN relaxation of the perfect supercell, and band edges in the primitive cell, in our DFT code (190 atoms): 14 s on one H200.", "HISS in our DFT code: both charges' relaxations, the points of both curves, and the searches for lower electronic states (190 atoms): 238 s on one H100.", "HISS relaxation of the perfect supercell, and band edges in the primitive cell, in our DFT code (190 atoms): 28 s on one H200.", "r²SCAN in our DFT code: both charges' relaxations, the points of both curves, and the searches for lower electronic states (190 atoms): 848 s on 32 vCPUs (Intel Xeon 6975P-C).", "r²SCAN relaxation of the perfect supercell, and band edges in the primitive cell, in our DFT code (190 atoms): 12 s on 32 vCPUs (AMD EPYC)."]}